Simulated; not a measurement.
{"formula": "Zr7Pd3", "space_group": "P6_3mc", "property": "orbital make-up of the electronic states", "method": {"name": "r²SCAN, with Löwdin's projections of the states", "program": "our DFT code", "known_error": "In our tests on 61 crystals, our DFT code and VASP agreed within 0.05 eV on a centre and 1 point on a share nine times in ten, but another choice of orbitals often changes a share by 10 to 60% of itself, and typically moves a centre by 0.1 eV, or by 0.3 for an early metal's d and 0.7 for a metal's p."}, "notes": ["Our DFT code projects the states on free atoms' orbitals, made orthogonal by Löwdin's method, and our own script averages over energy, so counts and shares are approximate.", "A shell's centre is the mean energy of the middle 80% of its filled states, over all its element's atoms, and its marks are the means around their 10% and 90% points. Its count includes its share of the bonds, so a formally empty shell has one too.", "Energies are from the Fermi level, and states are counted down to −12 eV, or −17 for Zr 4d. A shell may have gaps between its marks, so its centre is a mean and needn't be a level. Weight in a distant band can pull a mark far out, and the centre too.", "Densities of states are of both spins, and are converged to about 5%, except beside narrow peaks and in dips. Those at the Fermi level are averaged over about 0.1 eV, so beside a steep edge they take in its tail.", "The rest of the states lies in shells that aren't named, such as most elements' outer s, or in no orbital, as between the atoms. Most metals' empty p shells aren't projected on, so their neighbours' counts and shares take in part of that weight."], "values": {"filled_shells": {"Zr 4d": {"electrons_per_atom": 3.0, "centre_eV": -1.53, "lower_mark_eV": -4.3, "upper_mark_eV": -0.2}, "Pd 4d": {"electrons_per_atom": 9.1, "centre_eV": -4.16, "lower_mark_eV": -4.7, "upper_mark_eV": -3.3}}, "states_at_the_fermi_level_per_eV_per_atom": 0.97, "mean_states_per_eV_per_atom_in_ranges_from_the_fermi_level": {"−1.5 to 0 eV": 1.03, "−0.3 to 0 eV": 1.18, "0 to 0.3 eV": 0.93, "0 to 1.5 eV": 0.95}, "shares_at_the_fermi_level_percent": {"Zr 4d": 77, "Pd 4d": 5, "the rest": 19}, "states_at_the_fermi_level_per_eV_per_atom_of_its_element": {"Zr 4d": 1.06, "Pd 4d": 0.15}}, "structure": {"cell": {"a": 9.122, "c": 5.919}, "sites": [["Zr", "2b", "1/3", "2/3", 0], ["Zr", "6c", 0.1332, 0.8668, 0.1246], ["Zr", "6c", 0.4585, 0.5415, 0.4085], ["Pd", "6c", 0.1911, 0.8089, 0.689]], "relaxed_in": "r²SCAN", "starting_structure": "a calculated one from the Alexandria database"}, "ground_state": {"method": "r²SCAN", "program": "our DFT code", "energy_above_hull_meV_per_atom": 55, "magnetic_order": "none"}, "notes_on_the_results": {"notes": ["Within 1.5 eV of the Fermi level the density of states, per eV and atom and averaged over about 0.1 eV, is highest (1.66) at −0.50 eV. It stays above half of that from −1.08 to +0.08 eV. Within 1.5 eV of the Fermi level it is lowest (0.37) at −1.25 eV."]}, "run_times": {"this_property": ["Our DFT code, r²SCAN single point with density of states (20 atoms, 150 k-points, 891-point k-mesh for the density of states): 60 s on 16 vCPUs (AMD EPYC)."]}}